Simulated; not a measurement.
{"material": "amorphous In₁₂Te₇₁S₁₁Se₆", "nominal_atomic_percent": {"In": 12.0, "S": 11.0, "Se": 6.0, "Te": 71.0}, "how_its_cells_were_made": "A learned potential (a NEP) cooled 6 melts of about 100 atoms (starting temperature 1200 K) at 0.7 K/ps, under 0.3 GPa, and another, PET-MAD, annealed them. VASP, in r²SCAN+rVV10 without spin, then relaxed each glass's atoms and volume at 0 K. The melts were cooled under a load, which was chosen to bring six trial glasses near their measured densities. So fast a quench leaves more disorder than a real glass has, and the composition may really crystallise or unmix.", "caution": "Some of these results are doubtful; see the notes after them.", "cells": 6, "density": {"method": "The volume that VASP's r²SCAN+rVV10 gave after the learned potential's quench.", "known_error": "It was about 4% under the measured density in 32 chalcogenide glasses and films.", "g_per_cm3": 5.56}, "thermal_conductivity": {"method": "Calculated by the harmonic theory of Allen and Feldman, in r²SCAN+rVV10 without spin, by our plane-wave PAW DFT code. That relaxed each cell's atoms again at its volume, to 0.003 eV/Å, and found its force constants by perturbation theory, at 300 eV and Γ. They were interpolated to 4×4×4 wavevectors, with the long-ranged forces of the Born charges. Those forces are left out in cells 2, 3, 4 and 5, where the filled and empty levels at that k-point, which may be a defect's, lie within 0.5 eV, and the levels there are smeared by 0.05 eV. A mode's diffusivity sums its couplings to the others by the heat flux, and we gave that sum's delta function a Gaussian's standard deviation of 0.28 to 0.3 meV, which is four spacings of the lower half of the modes. The modes have Bose–Einstein statistics, and the structure is frozen at every temperature. Anharmonicity, the long free paths of sound waves, any electrons' heat and a film's interfaces are left out.", "known_error": "It usually reads low, and it failed its check on changes. For about 35 chalcogenide glasses and films at room temperature, it gave a median of about 0.75 of the measured value, and 0.6 to 1.15 for eight in ten. Most bulk selenides read about 0.7, as did Ge₂Sb₂Te₅, the best-measured film, while one laboratory's films and two Te-rich glasses mostly read high. It followed the changes among bulk Ge–Ga–Se glasses, but among like tellurides it did worse than assuming none. Other temperatures are unchecked, and many such glasses soften or crystallise below 600 K.", "numerical_tests": "In tests on about ten chalcogenide cells, another k-point moved the value at 300 K by up to 4%, and the recommended 500 eV by about 1% at most. Leaving out the Born charges' forces lowered it by 2 to 6%. VASP's force constants, with our own sum, gave 7% more in one cell. Twice the atoms moved GeSe₂'s by −1 ± 3%.", "at_300_k_w_per_m_k": 0.145, "its_standard_error_over_the_cells": 0.001, "by_cell_at_300_k_w_per_m_k": {"1": 0.142, "2": 0.148, "3": 0.14, "4": 0.147, "5": 0.145, "6": 0.148}, "thermal_diffusivity_at_300_k_mm2_per_s": 0.121, "by_temperature_w_per_m_k": {"100 K": 0.136, "150 K": 0.141, "200 K": 0.143, "250 K": 0.144, "300 K": 0.145, "400 K": 0.146, "500 K": 0.146, "600 K": 0.146}}, "minimum_thermal_conductivity": {"method": "Cahill and Pohl's formula, for comparison, with the speeds of sound from Voigt's averages of VASP's r²SCAN+rVV10 elastic constants. For those a learned potential proposed how the ions follow a strain.", "known_error": "It reads high. For about 35 chalcogenides, the value at 300 K was a median 1.3 times the measured one, and 1.1 to 2.1 for eight in ten. Such cells' Young's moduli average about 14% under the measured ones, so the speeds are probably a little low.", "longitudinal_and_transverse_speeds_km_per_s": [2.32, 1.24], "at_300_k_w_per_m_k": 0.25, "at_high_temperature_w_per_m_k": 0.26}, "thermodynamics": {"method": "Our harmonic sums over the same r²SCAN+rVV10 modes of our DFT code, at constant volume.", "known_error": "They weren't checked against measurements. They leave out anharmonicity, expansion, the glass transition and the configurational entropy.", "heat_capacity_j_per_g_k": {"100 K": 0.178, "150 K": 0.198, "200 K": 0.207, "250 K": 0.212, "300 K": 0.215, "400 K": 0.218, "500 K": 0.219, "600 K": 0.22}, "vibrational_entropy_at_300_k_j_per_k_and_mole_of_atoms": 48.0, "zero_point_energy_mev_per_atom": 19.8}, "vibrations": {"method": "Our sums over the same harmonic r²SCAN+rVV10 modes and Allen–Feldman diffusivities of our DFT code, with the cells pooled. A participation ratio is 1 where all atoms share a mode's energy equally.", "known_error": "They weren't checked against measurements. In four cells of various glasses, VASP's wavenumbers agreed within about 5 cm⁻¹ (root mean square). So small a cell describes the lowest band poorly, and overstates a localised mode's participation ratio.", "columns": ["per cent of the modes", "their mean diffusivity in mm²/s", "per cent of the conductivity at 300 K", "their mean participation ratio at Γ", "per cent of the infrared intensity at Γ, by the Born charges of cells 1 and 6"], "by_wavenumber_per_cm": {"0 to 20": [3.5, 0.43, 12.6, 0.37, 0.7], "20 to 40": [12.1, 0.268, 27.6, 0.46, 4.8], "40 to 60": [15.6, 0.187, 24.7, 0.46, 6.5], "60 to 80": [14.4, 0.129, 15.6, 0.41, 7.9], "80 to 100": [10.7, 0.088, 7.9, 0.3, 9.8], "100 to 120": [6.8, 0.058, 3.3, 0.2, 9.5], "120 to 140": [7.8, 0.05, 3.2, 0.21, 8.3], "140 to 160": [8.7, 0.038, 2.7, 0.18, 6.5], "160 to 180": [7.6, 0.023, 1.4, 0.13, 6.4], "180 to 200": [2.6, 0.014, 0.3, 0.08, 6.0], "200 to 220": [2.1, 0.016, 0.3, 0.08, 6.7], "220 to 240": [1.7, 0.009, 0.1, 0.05, 7.0], "240 to 260": [1.6, 0.008, 0.1, 0.05, 6.1], "260 to 280": [1.5, 0.007, 0.1, 0.06, 5.6], "280 to 300": [1.5, 0.006, 0.1, 0.04, 4.9], "300 to 320": [1.0, 0.003, 0.0, 0.03, 1.7], "320 to 340": [0.7, 0.001, 0.0, 0.03, 1.4], "340 to 360": [0.1, 0.001, 0.0, 0.02, 0.0]}}, "notes_on_the_results": {"caution": ["Some or all of this glass's cells have partly unmixed, into domains about as wide as a cell. So the values can depend on the cell's size, and needn't be a uniform glass's. "]}, "run_times": ["r²SCAN+rVV10 relaxation, perturbation theory with a field and Allen–Feldman sums in our DFT code, 2 runs (100 atoms): 2,897 to 3,094 s each on 16 vCPUs (AMD EPYC).", "r²SCAN+rVV10 relaxation, perturbation theory and Allen–Feldman sums in our DFT code, 4 runs (100 atoms): 2,713 to 3,308 s each on 16 vCPUs (AMD EPYC)."]}